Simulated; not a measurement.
{"formula": "MnThBr", "space_group": "P-3m1", "property": "refractive index and optical absorption", "method": {"name": "r²SCAN+rVV10 by independent particles, moved to HSE06's gap, without excitons, local fields, phonons or spin–orbit coupling", "program": "dft", "known_error": "Our tests don't cover a spectrum that fails its checks."}, "notes": ["HSE06 can hold up moments and open a false gap in a compound that is really a metal, as many with one d electron or a mixed valence are.", "The remaining notes are on the crystal's structure and ground state.", "Without a U, the gap in r²SCAN+rVV10 of a compound with moments on an open d shell can be several times too narrow.", "r²SCAN+rVV10 can choose the wrong magnetic order, or give one to a crystal that really has none."], "caution": "Some of these results are doubtful; see the notes after them.", "values": {"refractive_index_at_589_nm": null, "onset_of_direct_absorption_at_1_per_μm_eV": null}, "structure": {"cell": {"a": 4.183, "c": 10.952}, "sites": [["Mn", "2d", "1/3", "2/3", 0.0127], ["Th", "2c", 0, 0, 0.1809], ["Br", "2d", "1/3", "2/3", 0.6379]], "relaxed_in": "r²SCAN+rVV10", "starting_structure": "a calculated one from the Alexandria database"}, "ground_state": {"method": "r²SCAN+rVV10", "program": "dft", "energy_above_hull_meV_per_atom": 29, "magnetic_order": "antiferromagnetic"}, "notes_on_the_results": {"notes": ["The unshifted direct gap is under 0.15 eV. The dipoles grow as one over that gap, and a shift doesn't shrink them, so the absorption near the edge can be far too high. So none of the figures in these notes is given as a value.", "Optical spectrum by independent particles, in the DFT code with r²SCAN+rVV10, without excitons, local fields, phonons or spin–orbit coupling. Every transition is moved up by 0.25 eV, which makes the least direct gap 0.38 eV, as in HSE06. The band gap in HSE06 is 0.28 eV, and without phonons nothing is absorbed between the two.", "The transition across r²SCAN+rVV10's least direct gap, at L, is weak: its Kane energy 2|p|²/m is 0.06 eV, as a mean over polarisations (0.09 across c and 0.00 along c). No transition at that point up to 3.0 eV higher has a mean Kane energy of 1 eV.", "Averaged over polarisations, absorption reaches 1 per μm (10⁴ cm⁻¹) at 0.38 eV, which is 0.10 eV above the band gap of 0.28 eV, and 10 per μm at 1.03 eV. At 589 nm (2.10 eV) it is 26 per μm.", "Some polarisation reaches 1 per μm at 0.38 eV, and at 0.96 eV all of them do, a spread of 0.58 eV. By axis, it is first reached at 0.38 eV across c and 0.96 eV along c.", "Up to 7 eV, the mean ε₂, smoothed by 0.1 eV, has 6 peaks, of which the lowest in energy and the most prominent are 7.0 at 0.5 eV, 14 at 1.3 eV, 9.7 at 2.8 eV and 10 at 4.4 eV.", "With the ions held, the mean permittivity is 17.97 in the static limit, for a long-wave index of 4.24 and a birefringence of 1.279. At 589 nm the mean refractive index is 2.78 (2.47 across c and 3.63 along c), with a birefringence of 1.159. That photon's energy lies above the direct gap, so the index there is the real part of a complex one, and can change fast with the wavelength. The mean index doesn't rise from 656 nm to 486, where it is 2.74 and 2.50, so it has no Abbe number.", "Sunlight (AM1.5G) offers 69.0 mA/cm² above the band gap of 0.28 eV, of which a film 500 nm thick on a mirror, with no reflection at its front, absorbs 66.3 by direct transitions. With only the radiative loss of a perfect absorber with that gap, the film's efficiency would be 4.0%.", "The shift exceeds the gap that it corrects, so the strength of the absorption near the edge is uncertain. In a magnet one shift for all transitions is crude, and those within an ion's own shell, which colour many such crystals, are missing. Local fields would lower the index and the absorption most for light polarised perpendicular to its layers."]}, "run_times": {"this_property": ["HSE06 single point with band energies, 2 runs (6 atoms, 50 k-points, spin-polarised): 45 s (bands at 5 k-points) and 58 s (bands at 7 k-points) on 16 vCPUs (Intel Xeon).", "PBEsol+U single point, 2 runs (6 atoms, 36 k-points, spin-polarised): 8 to 11 s each on 4 vCPUs (Intel Xeon).", "PBEsol+U search for the lowest filling of the orbitals (6 atoms, 36 k-points, spin-polarised, light settings): 9 s on 4 vCPUs (Intel Xeon).", "HSE06 single point (6 atoms, 50 k-points, spin-polarised): 20 s on 16 vCPUs (Intel Xeon).", "r²SCAN+rVV10 single point with independent-particle optics (6 atoms, 576 k-points, 99 bands, k·p interpolation between the k-points, spin-polarised): 61 s on 16 vCPUs (Intel Xeon).", "r²SCAN+rVV10 single point with independent-particle optics (6 atoms, 576 k-points, 1 k-point for the optics, 43 empty bands, spin-polarised): 50 s on 16 vCPUs (Intel Xeon).", "Together these used 64 vCPU-minutes."]}}